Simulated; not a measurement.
{"formula": "Ta2O5", "space_group": "Cm", "property": "electronic permittivity and Born charges", "method": {"name": "HSE06 perturbation theory, with the ions held, on the structure from r²SCAN", "program": "dft", "known_error": "In our tests of HSE06 on 19 crystals without moments, the electronic permittivity was typically 2% from the measured one, and at worst 35% too low."}, "notes": ["Those differ slightly, which adds to the error of any difference between the runs, and can by itself fail a check.", "The indices and the reflectance, at normal incidence, hold well below the gap and above the vibrations, and the polarisability is by Clausius and Mossotti's relation. A single permittivity is a mean over directions, and the single index and the reflectance follow from the mean electronic permittivity. The principal indices are listed lowest first, and the birefringence is their spread.", "Tensors have x along a and y in the plane of a and b, and a Born tensor is that of the atom at its site's listed position, with a row for each direction of the field. An element's sites are numbered in the structure's order.", "The structure's stability wasn't tested in HSE06.", "The values leave out spin–orbit coupling.", "The remaining notes are on the crystal's structure and ground state.", "In a wide-gap oxide of Ti, V, Nb, Ta, Mo or W, the gap in r²SCAN is typically 0 to 15% below the measured edge of absorption, by our tests."], "caution": "Some of these results are doubtful; see the notes after them.", "values": {"electronic_permittivity": 4.48, "refractive_index": 2.12, "principal_refractive_indices": [2.031, 2.107, 2.208], "birefringence": 0.178, "reflectance_below_the_gap": 0.128, "electronic_polarisability_Å3_per_formula_unit": 11.5, "electronic_permittivity_tensor": [[4.43, 0, -0.37], [0, 4.44, 0], [-0.37, 0, 4.57]], "born_charges_e": [{"site": "Ta1", "mean": 7.05, "tensor": [[7.05, 0, -2.39], [0, 6.59, 0], [-1.31, 0, 7.51]]}, {"site": "Ta2", "mean": 7.3, "tensor": [[5.51, 0, -0.79], [0, 7.11, 0], [-1.3, 0, 9.28]]}, {"site": "Ta3", "mean": 5.52, "tensor": [[4.13, 0, -0.88], [0, 5.76, 0], [-1.52, 0, 6.66]]}, {"site": "Ta4", "mean": 6.91, "tensor": [[7.49, 0, -1.9], [0, 6.62, 0], [-1.72, 0, 6.61]]}, {"site": "Ta5", "mean": 6.57, "tensor": [[7.12, 0.15, 0.69], [0.03, 6.48, 0.4], [0.7, 0.02, 6.09]]}, {"site": "O1", "mean": -3.11, "tensor": [[-2.12, 0, 2.49], [0, -1.31, 0], [2.07, 0, -5.91]]}, {"site": "O2", "mean": -2.45, "tensor": [[-1.23, 0, -0.8], [0, -3.75, 0], [-0.75, 0, -2.35]]}, {"site": "O3", "mean": -2.88, "tensor": [[-1.76, 0, 2.08], [0, -1.2, 0], [1.84, 0, -5.66]]}, {"site": "O4", "mean": -2.34, "tensor": [[-2.93, 0, 1.69], [0, -1.01, 0], [2.01, 0, -3.1]]}, {"site": "O5", "mean": -2.39, "tensor": [[-3.11, 0, 0.07], [0, -3.07, 0], [-0.1, 0, -0.98]]}, {"site": "O6", "mean": -2.54, "tensor": [[-3.43, 0, 0.24], [0, -3.2, 0], [-0.06, 0, -0.99]]}, {"site": "O7", "mean": -2.78, "tensor": [[-2.92, 0, 2.12], [0, -1.25, 0], [2.42, 0, -4.16]]}, {"site": "O8", "mean": -2.67, "tensor": [[-3.98, -0.69, -0.03], [-0.72, -2.88, -0.28], [0.2, 0.17, -1.15]]}, {"site": "O9", "mean": -2.72, "tensor": [[-1.41, -0.51, -1.0], [-0.67, -2.55, -1.64], [-1.01, -1.52, -4.2]]}, {"site": "O10", "mean": -2.66, "tensor": [[-3.69, 0.97, 0.14], [0.98, -3.17, 0.28], [0.18, -0.03, -1.13]]}, {"site": "O11", "mean": -2.66, "tensor": [[-1.39, -0.13, -0.76], [-0.16, -3.53, -0.27], [-0.85, -0.42, -3.07]]}]}, "measured": ["Measured on Ta2O5 (phase not stated): electronic permittivity 4.84 (refractive index squared).", "Measured on Ta2O5 (phase not stated): electronic permittivity 4.84 (from refractive index squared).", "Measured on Ta2O5 (phase not stated): refractive index 2.28 (at 400 nm).", "Measured on Ta2O5 (phase not stated): refractive index 2.24 (single crystal, at 514.5 nm)."], "structure": {"cell": {"a": 12.646, "b": 6.989, "c": 7.149, "beta": 121.84}, "sites": [["Ta", "2a", 0, 0, 0], ["Ta", "2a", 0.0483, 0, 0.5536], ["Ta", "2a", 0.4796, 0, 0.4523], ["Ta", "2a", 0.5438, 0, 0.0457], ["Ta", "4b", 0.2739, 0.2641, 0.0405], ["O", "2a", 0.0739, 0, 0.3191], ["O", "2a", 0.3158, 0, 0.161], ["O", "2a", 0.5091, 0, 0.7393], ["O", "2a", 0.5946, 0, 0.3662], ["O", "2a", 0.7285, 0, 0.1449], ["O", "2a", 0.8262, 0, 0.9457], ["O", "2a", 0.9562, 0, 0.7042], ["O", "4b", 0.1249, 0.208, 0.0603], ["O", "4b", 0.165, 0.1949, 0.737], ["O", "4b", 0.4238, 0.2005, 0.9943], ["O", "4b", 0.4255, 0.269, 0.3751]], "relaxed_in": "r²SCAN", "starting_structure": "a calculated one from the Materials Project"}, "ground_state": {"method": "r²SCAN", "program": "dft", "energy_above_hull_meV_per_atom": 56, "magnetic_order": "none"}, "notes_on_the_results": {"notes": ["The field's k-mesh was a little too coarse. So HSE06's response is corrected by two thirds of the change that r²SCAN shows from that mesh to a converged one, since HSE06's electronic permittivity changed by about that share in our tests. Uncorrected, the mean electronic permittivity is 4.43.", "The remaining notes are on the crystal's structure and ground state.", "The crystal lies 56 meV per atom above another structure of this formula, one built by analogy with a form of Nb₂O₅, in space group C2/c.", "Another structure of this formula, one from the Materials Project in space group C2/m, lies 42 meV per atom below the crystal."]}, "run_times": {"this_property": ["HSE06 single point (21 atoms, 16 k-points): 32 s on 16 vCPUs (AMD EPYC).", "HSE06 DFPT permittivity and Born charges with their ground state (21 atoms, 16 k-points): 10 min on 16 vCPUs (AMD EPYC).", "r²SCAN DFPT permittivity and Born charges with their ground state (21 atoms, 16 k-points): 67 s on 16 vCPUs (AMD EPYC).", "r²SCAN DFPT permittivity and Born charges with their ground state (21 atoms, 48 k-points, further k-points of its own for the field's response): 20 s on 16 vCPUs (AMD EPYC).", "Together these used 3.2 vCPU-hours."]}}